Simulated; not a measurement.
{"material": "Ca₂N on ZnO(10-10)", "family": "contacts to zinc oxide and gallium oxide", "design": {"semiconductor": "ZnO", "face": "(10-10)", "contact": "Ca2N"}, "name": "Ca₂N on ZnO(10-10)", "semiconductor": "ZnO", "semiconductor_face": "(10-10)", "contact": "Ca2N", "contact_structure": "relaxed from COD 2200084", "contact_space_group": "R-3m", "spin": "none, so any magnetic order is left out", "terminating_element": null, "segregated_element": null, "method": "Periodic cells of alternating semiconductor and contact, each with two interfaces and its own orientation of the contact, which takes the strain. The learned potential PET-MAD chose each cell's endings and arrangement. Our DFT code then relaxed all but the semiconductor's middle in r²SCAN (PAW, 480 eV). A barrier joins r²SCAN's Fermi level to the bulk's HSE06 band edges through the electrostatic potential in that middle, with spin–orbit coupling in the valence edge. It and the interface energy are means of the cell's two interfaces. The interface energy is against the bulk semiconductor and the strained contact, whose strain energy is the learned potential's, at the chemical potentials given, which are in the middle of any range that is left free, and against the pure element for any added atoms. That with no reservoir has each cell at the potentials that favour it least, of those that the two crystals allow. A relaxation has settled once its forces are under 0.12 eV/Å and the next step promises under 0.03 eV, or once they are under 0.35 eV/Å and two steps have gained under 0.03 eV.", "check_against_measurements": {"summary": "This method failed its comparison with measurements on such contacts. Against published electron barriers of 28 contacts on ZnO and β-Ga₂O₃, it was 0.57 eV off (root mean square), and 0.28 eV too low on average. The difference between two contacts was 0.75 eV off, which is worse than the 0.25 eV of predicting none, as it makes barriers vary with the metal far more than measured ones do. Compounds and interface energies are unchecked. That comparison came before the search was made to favour stoichiometric faces, and a rerun of most of its cases was still worse than predicting none. The calculated gaps of ZnO and β-Ga₂O₃ are only 2.50 and 4.19 eV, against a measured 3.35 (as quoted in Allen's thesis, University of Canterbury, 2008) and 4.88 (as quoted by Mock et al., Physical Review B 96, 245205, 2017), so hole barriers are probably too low. So these values are this method's, and aren't known to be a real contact's.", "properties": {}}, "notes": ["every interface is clean and at 0 K; the search lets the outer 3 to 4 Å of each crystal mix, which for a reactive metal can take up most or all of the contact, as that may be only 11 Å thick", "the search is short and can miss the lowest arrangement, and the barriers have no image lowering or band bending", "the k-mesh is shifted to leave out the zone's centre, so states at a band's very edge aren't sampled; a negative barrier means that the Fermi level lies in the band, and its size is rough", "VASP supplied the band edges' small steps from the k-mesh to the true extrema, and the spin–orbit shift", "in choosing the cells, any more or less O than a stoichiometric face has was priced at whichever end of the semiconductor's range of chemical potentials favours it least"], "caution": "Some of these results are doubtful; see the notes after them.", "electron_barrier_eV": -0.16, "hole_barrier_eV": 2.66, "hse06_band_gap_eV": 2.5, "interface_energy_J_per_m2": -4.28, "interface_energy_with_no_reservoir_J_per_m2": -1.61, "values_are": "means over the cells", "cells_without_a_result": 0, "barrier_standard_error_eV": 0.27, "barrier_standard_error_is": "from the 0.27 eV by which such a contact's cells usually scatter", "chemical_potentials_against_the_elements_eV": {"Zn": -1.64, "O": -1.64, "Ca": -0.67, "N": -1.35}, "cells": [{"contact_face": "(0001)", "contact_strains_percent": [4.2, -3.0], "area_angstrom2": 33.8, "formula": "Ca19N6O34Zn30", "electron_barrier_eV": -0.16, "hole_barrier_eV": 2.66, "interface_energy_J_per_m2": -4.28, "rough_electron_barriers_at_the_semiconductors_upper_and_lower_faces_from_the_field_in_its_middle_eV": [-0.33, 0.01], "k_mesh": [6, 6, 1], "largest_force_eV_per_angstrom": 0.05, "relaxation_settled": true, "thickest_mixed_layer_angstrom": 4.0, "contact_atoms": 25, "contact_atoms_over_3.6_angstrom_from_the_semiconductors": 9, "structure_from_the_learned_potential": {"lattice_angstrom": [[3.239, 5.226, 0.0], [-3.239, 5.226, 0.0], [-2.556, -1.56, 38.878]], "species": ["O", "O", "Ca", "Ca", "O", "Ca", "Zn", "O", "Zn", "O", "Zn", "O", "Zn", "Zn", "O", "O", "O", "Zn", "Zn", "Zn", "O", "Zn", "O", "Zn", "O", "Zn", "O", "Zn", "O", "Zn", "O", "Zn", "O", "Zn", "O", "Zn", "O", "Zn", "O", "Zn", "O", "Zn", "O", "Zn", "O", "Zn", "O", "Zn", "O", "Zn", "O", "Zn", "Zn", "O", "O", "Zn", "Zn", "O", "O", "Zn", "Zn", "O", "Zn", "Ca", "O", "Ca", "Ca", "Ca", "O", "O", "O", "Ca", "Ca", "Ca", "N", "N", "N", "Ca", "Ca", "Ca", "Ca", "Ca", "Ca", "N", "N", "N", "Ca", "Ca", "Ca"], "cartesian_positions_angstrom": [[0.625, 6.45, -12.447], [-2.708, 4.888, -12.377], [-1.518, 3.07, -12.034], [-1.407, 6.468, -11.483], [0.612, 3.068, -11.256], [1.754, 5.011, -11.052], [-1.733, 4.53, -9.444], [-0.168, 5.759, -9.488], [-0.202, 2.521, -9.413], [0.031, 0.554, -9.398], [0.44, 7.567, -9.147], [0.055, 3.191, -7.558], [0.017, 5.17, -7.439], [3.169, 5.208, -7.426], [-0.008, 8.421, -7.453], [-1.631, 5.794, -6.568], [1.588, 5.866, -6.547], [-1.62, 7.774, -6.516], [-1.569, 2.624, -6.499], [1.617, 5.219, -4.632], [1.617, 3.242, -4.698], [-1.62, 5.231, -4.64], [-1.613, 3.253, -4.679], [0.0, 2.62, -3.74], [0.0, 0.64, -3.74], [0.0, 7.846, -3.74], [0.0, 5.866, -3.74], [0.0, 0.008, -1.87], [0.0, 8.479, -1.87], [0.0, 5.233, -1.87], [0.0, 3.253, -1.87], [1.619, 2.62, -0.935], [-1.619, 5.866, -0.935], [-1.619, 2.62, -0.935], [1.619, 5.866, -0.935], [-1.619, 5.233, 0.935], [-1.619, 3.253, 0.935], [1.619, 5.233, 0.935], [1.619, 3.253, 0.935], [0.0, 7.846, 1.87], [0.0, 5.866, 1.87], [0.0, 2.62, 1.87], [0.0, 0.64, 1.87], [0.0, 5.233, 3.74], [0.0, 3.253, 3.74], [0.0, 0.008, 3.74], [0.0, 8.479, 3.74], [-1.621, 2.644, 4.662], [1.614, 5.887, 4.668], [1.624, 2.57, 4.582], [-1.621, 5.824, 4.743], [-1.655, 5.246, 6.626], [1.586, 5.237, 6.489], [1.662, 3.256, 6.439], [-1.601, 3.228, 6.578], [0.111, 2.601, 7.34], [-0.054, 7.985, 7.526], [0.038, 5.801, 7.638], [-0.097, 0.617, 7.566], [0.176, 9.496, 9.584], [-0.694, 4.709, 9.333], [0.176, 2.915, 9.382], [-1.282, 7.299, 9.772], [1.71, 6.632, 9.299], [2.304, 5.22, 10.886], [0.217, 5.183, 12.325], [0.081, 1.587, 12.392], [0.021, 8.752, 12.483], [1.21, 6.971, 13.215], [-1.925, 5.176, 13.248], [1.158, 3.393, 13.257], [1.315, 3.34, 15.486], [1.331, 6.836, 15.463], [-1.869, 5.096, 15.478], [0.248, 5.092, 16.743], [0.246, 8.571, 16.706], [0.241, 1.606, 16.729], [-0.827, 6.838, 17.943], [2.411, 5.089, 17.927], [-0.836, 3.345, 17.939], [0.186, 5.109, 21.754], [0.156, 8.543, 21.75], [0.185, 1.588, 21.709], [-0.8, 6.826, 23.231], [2.348, 5.104, 23.004], [-0.887, 3.309, 22.928], [1.206, 3.386, 24.226], [1.366, 6.851, 24.188], [-1.993, 5.002, 24.184]]}, "structure_relaxed_in_r2scan": {"lattice_angstrom": [[3.239, 5.226, 0.0], [-3.239, 5.226, 0.0], [-2.257, -2.774, 38.928]], "species": ["O", "O", "Ca", "Ca", "O", "Ca", "Zn", "O", "Zn", "O", "Zn", "O", "Zn", "Zn", "O", "O", "O", "Zn", "Zn", "Zn", "O", "Zn", "O", "Zn", "O", "Zn", "O", "Zn", "O", "Zn", "O", "Zn", "O", "Zn", "O", "Zn", "O", "Zn", "O", "Zn", "O", "Zn", "O", "Zn", "O", "Zn", "O", "Zn", "O", "Zn", "O", "Zn", "Zn", "O", "O", "Zn", "Zn", "O", "O", "Zn", "Zn", "O", "Zn", "Ca", "O", "Ca", "Ca", "Ca", "O", "O", "O", "Ca", "Ca", "Ca", "N", "N", "N", "Ca", "Ca", "Ca", "Ca", "Ca", "Ca", "N", "N", "N", "Ca", "Ca", "Ca"], "cartesian_positions_angstrom": [[0.518, 6.288, -12.588], [-2.771, 4.643, -12.532], [-1.561, 2.857, -11.892], [-1.547, 6.398, -11.568], [0.503, 2.768, -12.691], [1.731, 4.853, -11.067], [-1.594, 4.369, -9.486], [-0.054, 5.73, -9.467], [0.382, 2.571, -9.234], [0.11, 0.559, -9.492], [-0.304, 7.771, -9.238], [0.041, 3.251, -7.384], [0.075, 5.25, -7.53], [3.201, 5.264, -7.544], [0.012, 8.488, -7.391], [-1.603, 5.837, -6.592], [1.639, 5.88, -6.553], [-1.59, 7.815, -6.466], [-1.597, 2.638, -6.514], [1.62, 5.242, -4.672], [1.621, 3.265, -4.638], [-1.62, 5.234, -4.691], [-1.618, 3.26, -4.65], [0.0, 2.62, -3.74], [0.0, 0.64, -3.74], [0.0, 7.846, -3.74], [0.0, 5.866, -3.74], [0.0, 0.008, -1.87], [0.0, 8.479, -1.87], [0.0, 5.233, -1.87], [0.0, 3.253, -1.87], [1.619, 2.62, -0.935], [-1.619, 5.866, -0.935], [-1.619, 2.62, -0.935], [1.619, 5.866, -0.935], [-1.619, 5.233, 0.935], [-1.619, 3.253, 0.935], [1.619, 5.233, 0.935], [1.619, 3.253, 0.935], [0.0, 7.846, 1.87], [0.0, 5.866, 1.87], [0.0, 2.62, 1.87], [0.0, 0.64, 1.87], [0.0, 5.233, 3.74], [0.0, 3.253, 3.74], [0.0, 0.008, 3.74], [0.0, 8.479, 3.74], [-1.619, 2.651, 4.688], [1.612, 5.896, 4.642], [1.622, 2.563, 4.597], [-1.621, 5.82, 4.733], [-1.679, 5.25, 6.654], [1.57, 5.261, 6.488], [1.642, 3.287, 6.408], [-1.607, 3.244, 6.566], [0.115, 2.656, 7.375], [-0.078, 7.985, 7.514], [0.016, 5.819, 7.642], [-0.114, 0.68, 7.513], [0.121, 9.436, 9.533], [-0.731, 4.675, 9.36], [0.201, 2.902, 9.407], [-1.24, 7.303, 9.842], [1.719, 6.602, 9.281], [2.366, 5.229, 10.883], [0.28, 5.253, 12.329], [0.154, 1.643, 12.334], [0.073, 8.799, 12.456], [1.295, 7.027, 13.243], [-1.884, 5.239, 13.269], [1.217, 3.452, 13.277], [1.327, 3.357, 15.465], [1.354, 6.859, 15.445], [-1.861, 5.116, 15.459], [0.268, 5.11, 16.75], [0.266, 8.59, 16.725], [0.263, 1.623, 16.75], [-0.807, 6.855, 17.909], [2.425, 5.107, 17.899], [-0.818, 3.364, 17.914], [0.255, 5.216, 22.066], [0.243, 8.651, 22.036], [0.243, 1.736, 22.013], [-0.845, 6.936, 23.177], [2.43, 5.202, 23.105], [-0.836, 3.463, 23.143], [1.262, 3.45, 24.536], [1.359, 6.966, 24.603], [-2.043, 5.202, 24.447]]}}], "notes_on_the_results": {"notes": ["in cell 1 one or more of the contact's atoms have at least four O neighbours, as in their oxide, which the mixed layer's thickness can miss; the barrier is that of this reacted interface", "in cell 1 the two interfaces together hold much more O than the semiconductor's formula gives, as the search could add and remove atoms; a real contact with less O to draw on could have another barrier", "at electron barriers under 0.37 eV the Fermi level is inside r²SCAN's own conduction band, whose electrons may hold the barrier up", "in its cell the two crystals have mixed, so the interface isn't abrupt: the barrier there is that of the mixed layer found, and not of the contact's own crystal and face, and the interface energy includes the heat of that reaction, as far as this thin cell and short search let it go", "the search could add or remove atoms at the chemical potentials given, as if from a reservoir, and the interface energy includes what that gained; had the two crystals been their only source, with pure elements left over, the same cells would give −1.61 J/m², or less if those elements reacted in turn"]}, "run_times": ["structure search with the learned potential PET-MAD (89 atoms): 319 s on 16 vCPUs (AMD EPYC).", "r²SCAN relaxation in our DFT code (89 atoms): 231 s on 16 vCPUs (Intel Xeon).", "r²SCAN single point in our DFT code (89 atoms): 1,233 s on 16 vCPUs (Intel Xeon)."]}